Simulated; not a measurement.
{"formula": "Ag5Au6In", "space_group": "Immm", "property": "relaxed structure and formation energy", "method": {"name": "r²SCAN", "program": "dft", "known_error": "On alloys and other crystals with few anions or none in our tests, it missed measured formation enthalpies by 0.05 eV per atom and volumes by 1.5% on average. Its competing phases and elements may have used any of our builds. Put on one zero, their energies agreed within 0.13 meV per atom in nine of ten, but about one magnetic run in fifty ended in another state."}, "notes": ["A learned potential took the relaxation's first steps, and DFT finished it. No distortion of lower symmetry was looked for, except any that an order of spins or orbitals brings, so the crystal may be unstable against one.", "The values with spin–orbit coupling rest on a further run, with no atom moved. All the others leave it out.", "The hull is built from a list of measured and predicted phases of these elements, in the same method. Most of those were relaxed by a learned potential and then loosely by DFT, which in a few left the potential's cell as it was.", "In our tests the cohesive energies of 22 transition metals missed by 0.4 eV per atom on average, and a compound carries its elements' errors in proportion.", "The states at the Fermi level are averaged over about 0.1 eV.", "A label such as Ag1 counts that element's sites, in the structure's order.", "The formation energy is relative to fcc Ag, fcc Au and tetragonal In.", "Our list of phases has no other structure of this formula, so none was compared."], "values": {"formation_energy_eV_per_atom": -0.099, "energy_above_hull_meV_per_atom": 13, "cohesive_energy_eV_per_atom": 3.21, "band_gap_eV": 0.0, "states_at_fermi_level_per_eV_per_atom": 0.28, "unenhanced_sommerfeld_coefficient_mJ_per_K2_per_mol_of_atoms": 0.67, "density_g_per_cm3": 14.36, "volume_Å3_per_atom": 17.7, "magnetic_order": "none", "formation_energy_with_spin_orbit_eV_per_atom": -0.097, "band_gap_with_spin_orbit_eV": 0.0, "states_at_fermi_level_with_spin_orbit_per_eV_per_atom": 0.29, "dimensions_of_bonding": 3, "is_polar": false, "nearest_neighbours_Å": {"Ag–Au": 2.88, "Ag–Ag": 2.9, "Au–In": 2.91}, "neighbours": {"Ag1": "4 Ag at 2.90 Å and 8 Au (4 at 2.93 and 4 at 2.94 Å) [cuboctahedron]", "Ag2": "8 Au (2 at 2.88, 4 at 2.92 and 2 at 2.96 Å), 2 Ag at 2.91 Å and 2 In at 2.98 Å [cuboctahedron]", "Ag3": "4 Ag (2 at 2.90 and 2 at 2.91 Å) and 8 Au (2 at 2.91, 4 at 2.93 and 2 at 2.94 Å) [cuboctahedron]", "Au1": "6 Ag (2 at 2.91, 2 at 2.93 and 2 at 2.96 Å), 2 In at 2.91 Å and 4 Au at 2.93 Å [cuboctahedron]", "Au2": "7 Ag at 2.88 to 2.94 Å, 4 Au (2 at 2.92 and 2 at 2.93 Å) and 1 In at 2.92 Å [cuboctahedron]", "In": "8 Au (4 at 2.91 and 4 at 2.92 Å) and 4 Ag at 2.98 Å [cuboctahedron]"}, "lowest_mixture_of_other_formulas": [{"formula": "AgAu", "space_group": "P4/mmm", "share_of_atoms": 0.833, "formation_energy_eV_per_atom": -0.079, "structure_is_by_analogy": true}, {"formula": "AuIn", "space_group": "Cmcm", "share_of_atoms": 0.167, "formation_energy_eV_per_atom": -0.28, "structure_is_from": "our own calculations"}], "energy_above_that_mixture_meV_per_atom": 13}, "structure": {"cell": {"a": 4.142, "b": 8.253, "c": 12.426}, "sites": [["Ag", "2a", 0, 0, 0], ["Ag", "4i", 0, 0, 0.328], ["Ag", "4j", 0.5, 0, 0.1637], ["Au", "4h", 0, 0.2486, 0.5], ["Au", "8l", 0, 0.2514, 0.1672], ["In", "2d", 0.5, 0, 0.5]], "relaxed_in": "r²SCAN", "before_relaxation": {"source": "a calculated one from the Alexandria database", "space_group": "Immm", "cell": {"a": 4.245, "b": 8.279, "c": 12.467}, "sites": [["Ag", "2a", 0, 0, 0], ["Ag", "4i", 0, 0, 0.3287], ["Ag", "4j", 0.5, 0, 0.1642], ["Au", "4h", 0, 0.2493, 0.5], ["Au", "8l", 0, 0.2512, 0.1672], ["In", "2d", 0.5, 0, 0.5]]}}, "notes_on_the_results": {"notes": ["The relaxed crystal is itself among the listed phases, one from Alexandria.", "No lower state came from starting with parallel spins."]}, "run_times": {"relaxation_and_ground_state": ["The learned potential PET-MAD, first guess at the structure, which DFT may not use (12 atoms): 13 s on 4 vCPUs (AMD EPYC).", "r²SCAN single point, 5 runs (12 atoms): from 11 s (144 k-points, light settings) to 28 s (400 k-points) on 4 vCPUs (AMD EPYC), summing to 96 s.", "r²SCAN relaxation, 2 runs (12 atoms, 6 steps): 9 s (189 k-points) and 17 s (400 k-points) on 16 vCPUs (AMD EPYC).", "r²SCAN single point with band energies (12 atoms, 288 k-points, bands at 193 k-points): 22 s on 16 vCPUs (AMD EPYC).", "r²SCAN single point with density of states (12 atoms, 128 k-points, 1,024-point k-mesh for the density of states): 14 s on 16 vCPUs (AMD EPYC).", "r²SCAN+SOC single point with density of states (12 atoms, 128 k-points, 1,024-point k-mesh for the density of states): 45 s on 16 vCPUs (AMD EPYC).", "Together these used 36 vCPU-minutes."]}}